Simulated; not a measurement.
{"formula": "AgCuIn2Te4", "space_group": "I-4", "property": "relaxed structure and formation energy", "method": {"name": "r²SCAN+rVV10", "program": "dft", "known_error": "On compounds with a large volume per atom in our tests, it missed measured formation enthalpies by 0.06 eV per atom and volumes by 1.7% on average. Its competing phases and elements may have used one too. Put on one zero, their energies agreed within 0.13 meV per atom in nine of ten, but about one magnetic run in fifty ended in another state."}, "notes": ["A learned potential took the relaxation's first steps, and DFT finished it. No distortion of lower symmetry was looked for, except any that an order of spins or orbitals brings, so the crystal may be unstable against one.", "The values with spin–orbit coupling rest on a further run, with no atom moved. All the others leave it out.", "The hull is built from a list of measured and predicted phases of these elements, in the same method. Most of those were relaxed by a learned potential and then loosely by DFT, which in a few left the potential's cell as it was.", "In our tests the cohesive energies of 22 transition metals missed by 0.4 eV per atom on average, and a compound carries its elements' errors in proportion.", "A label such as In1 counts that element's sites, in the structure's order.", "The formation energy is relative to fcc Ag, fcc Cu, fcc In and trigonal Te.", "Our list of phases has no other structure of this formula, so none was compared.", "The relaxed crystal is itself among the listed phases, one from the Materials Project.", "Its two gaps alone don't show whether spin–orbit coupling has inverted the bands.", "r²SCAN+rVV10 puts Cu's and Ag's filled d levels too high, so such a compound's gap is typically 0.6 to 1.1 eV too narrow, and can close.", "With spin–orbit coupling a gap in r²SCAN+rVV10 is usually too narrow, unless the bands are inverted, so it needn't be nearer the real one than the gap without."], "caution": "Some of these results are doubtful; see the notes after them.", "values": {"formation_energy_eV_per_atom": -0.326, "energy_above_hull_meV_per_atom": 3, "cohesive_energy_eV_per_atom": 3.15, "band_gap_eV": 0.47, "gap_is_direct": true, "least_direct_gap_eV": 0.47, "density_g_per_cm3": 5.99, "volume_Å3_per_atom": 31.57, "magnetic_order": "none", "formation_energy_with_spin_orbit_eV_per_atom": -0.32, "band_gap_with_spin_orbit_eV": 0.27, "least_direct_gap_with_spin_orbit_eV": 0.27, "dimensions_of_bonding": 3, "is_polar": false, "nearest_neighbours_Å": {"Cu–Te": 2.57, "Ag–Te": 2.76, "In–Te": 2.81}, "neighbours": {"Ag": "4 Te at 2.76 Å [AgTe₄ tetrahedron]", "Cu": "4 Te at 2.57 Å [CuTe₄ tetrahedron]", "In1": "4 Te at 2.81 Å [InTe₄ tetrahedron]", "In2": "4 Te at 2.82 Å [InTe₄ tetrahedron, angles 107 to 115°]", "Te": "1 Cu at 2.57 Å, 1 Ag at 2.76 Å and 2 In at 2.81 and 2.82 Å"}, "lowest_mixture_of_other_formulas": [{"formula": "AgInTe2", "space_group": "I-42d", "share_of_atoms": 0.5, "formation_energy_eV_per_atom": -0.325, "structure_is_from": "the Materials Project"}, {"formula": "CuInTe2", "space_group": "I-42d", "share_of_atoms": 0.5, "formation_energy_eV_per_atom": -0.333, "structure_is_from": "the Materials Project"}], "energy_above_that_mixture_meV_per_atom": 3}, "structure": {"cell": {"a": 6.316, "c": 12.662}, "sites": [["Ag", "2a", 0, 0, 0], ["Cu", "2c", 0, 0.5, 0.25], ["In", "2b", 0, 0, 0.5], ["In", "2d", 0, 0.5, 0.75], ["Te", "8g", 0.2304, 0.2637, 0.1308]], "relaxed_in": "r²SCAN+rVV10", "before_relaxation": {"source": "a calculated one from the Materials Project", "space_group": "I-4", "cell": {"a": 6.452, "c": 12.735}, "sites": [["Ag", "2a", 0, 0, 0], ["Cu", "2c", 0, 0.5, 0.25], ["In", "2b", 0, 0, 0.5], ["In", "2d", 0, 0.5, 0.75], ["Te", "8g", 0.2304, 0.262, 0.1305]]}}, "notes_on_the_results": {"notes": ["With a gap as narrow as this crystal's, r²SCAN+rVV10 can put the wrong valley lowest, as it does in Ge.", "Through its 4 Te, Ag shares corners with 4 Cu and 8 In. Through its 4 Te, Cu shares corners with 4 Ag and 8 In. Through its 4 Te, each In shares corners with 4 Ag, 4 Cu and 4 In (In–Te–In 105°).", "No moments survive from a start with parallel spins.", "The band gap is direct, at Γ."]}, "run_times": {"relaxation_and_ground_state": ["r²SCAN+rVV10 single point, 4 runs (8 atoms): from 11 s (4×4×4 k-mesh) to 19 s (6×6×6 k-mesh) on 4 vCPUs (AMD EPYC), summing to 56 s.", "r²SCAN+rVV10 relaxation (8 atoms, 75 k-points, 5 steps): 9 s on 16 vCPUs (AMD EPYC).", "r²SCAN+rVV10 single point with band energies (8 atoms, 5×5×5 k-mesh, bands at 80 k-points): 9 s on 16 vCPUs (AMD EPYC).", "r²SCAN+rVV10 single point with band energies (8 atoms, 5×5×5 k-mesh, bands at 3 k-points): 12 s on 4 vCPUs (AMD EPYC).", "r²SCAN+rVV10+SOC single point with band energies, 2 runs (8 atoms, 4×4×4 k-mesh): 16 s (with a search for the band edges over many further k-points) and 18 s (bands at 9 k-points) on 16 vCPUs (AMD EPYC).", "Together these used 18 vCPU-minutes."]}}